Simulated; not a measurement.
{"formula": "C11H9BrN2O2", "space_group": "P-1", "property": "effective masses", "method": {"name": "r²SCAN+rVV10 without spin–orbit coupling or phonons, as the bare bands' conductivity masses, averaged over each edge's carriers at 300 K", "program": "The DFT code and BoltzTraP2 26.3.1"}, "notes": ["A carrier's mass is the harmonic mean over directions.", "The distance to the next band is the least at one k-point, among the states within 0.1 eV of the edge.", "Values are capped at 50 mₑ. A heavier mass is only rough, and the interpolation's noise can make it far too light.", "Coordinates of k are in the reciprocal axes of the conventional cell.", "The remaining notes are on the crystal's structure and ground state.", "In a crystal of molecules, the gap in r²SCAN+rVV10 was typically 35 to 45% narrower than by G₀W₀ in our tests."], "values": {"electron_mass_mₑ": 8.3, "electron_masses_by_direction_mₑ": {"at 13° from [11−1]": 5.1, "at 13° from a": 8.1, "at 20° from b": 25}, "electron_density_of_states_mass_mₑ": 11, "effective_density_of_conduction_states_at_300_K_per_cm3": 9.4e+20, "conduction_bottom_at": "near k = (−0.1, 0.46, 0.17)", "distance_to_the_next_conduction_band_eV": 0.0, "hole_mass_mₑ": 4.9, "hole_masses_by_direction_mₑ": {"at 9° from [11−1]": 3.0, "at 27° from a": 3.6, "at 14° from [011]": "over 50"}, "hole_density_of_states_mass_mₑ": 7.4, "effective_density_of_valence_states_at_300_K_per_cm3": 5.1e+20, "valence_top_at": "zone-boundary point k = (0.5, 0, 0.5)", "distance_to_the_next_valence_band_eV": 0.0}, "structure": {"cell": {"a": 4.871, "b": 9.219, "c": 11.614, "alpha": 79.02, "beta": 84.77, "gamma": 86.33}, "sites": [["C", "2i", 0.0055, 0.1888, 0.0976], ["C", "2i", 0.0394, 0.4441, 0.6882], ["C", "2i", 0.0358, 0.3346, 0.8954], ["C", "2i", 0.0538, 0.9692, 0.7059], ["C", "2i", 0.0644, 0.6557, 0.2151], ["C", "2i", 0.1366, 0.9286, 0.8197], ["C", "2i", 0.1876, 0.0821, 0.6139], ["C", "2i", 0.245, 0.5348, 0.7026], ["C", "2i", 0.241, 0.4286, 0.9079], ["C", "2i", 0.3455, 0.5283, 0.8113], ["C", "2i", 0.3458, 0.0066, 0.8523], ["H", "2i", 0.0413, 0.5497, 0.3965], ["H", "2i", 0.0322, 0.1628, 0.575], ["H", "2i", 0.3439, 0.138, 0.6477], ["H", "2i", 0.2337, 0.8278, 0.0345], ["H", "2i", 0.2146, 0.1702, 0.2541], ["H", "2i", 0.226, 0.7268, 0.225], ["H", "2i", 0.3196, 0.4235, 0.9924], ["H", "2i", 0.2807, 0.0279, 0.5429], ["H", "2i", 0.5061, 0.5995, 0.8216], ["O", "2i", 0.1508, 0.0935, 0.327], ["O", "2i", 0.1999, 0.2486, 0.1313], ["N", "2i", 0.0791, 0.7711, 0.0121], ["N", "2i", 0.4855, 0.9259, 0.121], ["Br", "2i", 0.3977, 0.671, 0.5716]], "relaxed_in": "r²SCAN+rVV10", "starting_structure": "a measured one from the Crystallography Open Database"}, "ground_state": {"method": "r²SCAN+rVV10", "program": "dft", "energy_above_hull_meV_per_atom": 278, "magnetic_order": "none"}, "notes_on_the_results": {"notes": ["Holes, whose edge lies at the zone-boundary point k = (0.5, 0, 0.5): 3.01 mₑ at 9° from [11−1], 3.65 at 27° from a and 130 at 14° from [011], with a harmonic mean of 4.88. Their density-of-states mass, with all bands and valleys, is 7.43 mₑ. At the edge's own wavevector, the next band lies 0.01 eV lower. Among the states within 0.1 eV of the edge, that vertical distance falls to zero.", "The remaining notes are on the crystal's structure and ground state.", "Its volume ends 6% smaller than in the measured structure from which it began. The calculation leaves out thermal and zero-point expansion."], "on_the_method": {"known_error": "We have no test on crystals of molecules or on bands as narrow as its electrons' and holes', whose masses depend strongly on the functional, and whose real carriers often hop as small polarons."}}, "run_times": {"this_property": ["r²SCAN+rVV10 single point with band energies, 6 runs (50 atoms, 20 k-points): from 5 s (bands at 2 k-points) to 51 s (bands at 320 k-points) on 16 vCPUs (Intel Xeon), summing to 3.1 min.", "BoltzTraP2, band interpolation and Boltzmann transport (50 atoms, 4 bands, 595 irreducible k-points): 4 s on 4 vCPUs (AMD EPYC).", "Together these used 50 vCPU-minutes."]}}